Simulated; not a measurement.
{"formula": "CaCuF4", "space_group": "I4/mcm", "property": "pair of antisites", "of": {"defect": "Ca and Cu on each other's sites", "charge": 0}, "method": {"name": "r²SCAN supercell, relaxed in a fixed cell", "program": "dft", "known_error": "It wasn't checked against measurement; in our tests larger cells changed it by up to 0.52 eV, and may change it by more where the two atoms aren't neighbours or leave their sites."}, "notes": ["Two nearby atoms of unlike elements, from among Ca and Cu, were exchanged in an antiferromagnetic supercell of 96 atoms that repeats every 10.8 Å, and all atoms were relaxed in the fixed cell.", "Only the neutral defect was calculated, though in a crystal with a gap a charged one may cost less.", "The remaining notes are on the crystal's structure and ground state.", "r²SCAN can choose the wrong magnetic order, or give one to a crystal that really has none."], "caution": "The crystal's structure or ground state is in some doubt; see the notes after the results.", "values": {"energy_to_exchange_two_nearby_atoms_eV": 1.7}, "structure": {"cell": {"a": 5.388, "c": 10.293}, "sites": [["Ca", "4a", 0, 0, 0.25], ["Cu", "4d", 0, 0.5, 0], ["F", "16l", 0.1787, 0.6787, 0.1278]], "relaxed_in": "r²SCAN", "starting_structure": "a measured one from the Crystallography Open Database"}, "ground_state": {"method": "r²SCAN", "program": "dft", "energy_above_hull_meV_per_atom": 0, "magnetic_order": "antiferromagnetic"}, "notes_on_the_results": {"notes": ["The pair is Ca–Cu (3.73 Å), whose exchange takes 1.70 eV.", "The mean distance to the atoms that were nearest to each site goes from 2.35 to 2.28 Å with Cu on Ca's site (8 F, which end at 1.90 to 2.98 Å) and from 1.89 to 2.19 Å with Ca on Cu's site (4 F). Those atoms are each site's nearest before the swap, and needn't be so afterwards. The distances that shorten by 0.4 Å or more, to under 3.6 Å, are 2 Cu–F from 2.35 to 1.91 Å, 1 F–F from 3.96 to 3.22 Å, 1 F–F from 3.84 to 3.43 Å and 1 F–F from 4.28 to 3.44 Å. One F atom moves by 0.7 Å.", "The exchanged atoms' moments: Cu +0.8 μB, against +0.8 on its own site. Each is counted in a sphere whose size follows the atom's shortest bond, so part of a change can come from that. The crystal's gap in r²SCAN is 2.34 eV, and the swap leaves 1.0 empty states in it, about 1.4 eV above the valence band. Further empty levels lie down to about 0.3 eV under the conduction band, and its filled levels lie up to about 0.2 eV above the valence band.", "A learned potential (PET-OMat) gave DFT its first guess, and found no other low minimum by pushing the atoms around this pair, leaving aside any in which it goes back.", "The remaining notes are on the crystal's structure and ground state.", "Without a U, the gap in r²SCAN of a compound with moments on an open d shell can be several times too narrow."]}, "run_times": {"this_property": ["The learned potential PET-OMat, relaxations of a supercell with an antisite pair (96 atoms, 1 defect position): 88 s on 16 vCPUs (AMD EPYC).", "r²SCAN relaxation in a fixed cell, 2 runs (96 atoms, 9 k-points, spin-polarised, 5 steps): 2.4 to 3.1 min each on 16 vCPUs (Intel Xeon).", "r²SCAN single point, 2 runs (96 atoms, spin-polarised): 2.6 min (9 k-points) and 3.7 min (16 k-points) on 16 vCPUs (Intel Xeon).", "r²SCAN single point, 2 runs (24 atoms, spin-polarised): 23 s (36 k-points) and 31 s (64 k-points) on 4 vCPUs (Intel Xeon).", "Together these used 3.6 vCPU-hours.", "Its runs, timed or not, include those on the perfect crystal."]}}